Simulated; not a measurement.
{"formula": "Mg3RuPd2Ga3", "space_group": "P-62m", "property": "plasma frequency and Fermi velocity", "method": {"name": "r²SCAN", "program": "The DFT code and BoltzTraP2 26.3.1", "known_error": "In our tests on 28 metals, its plasma frequencies missed the measured ones by 13% in the median and were mostly too high, most of all in the magnets Fe and FeSn, at 1.7 and 2.6 times the measured."}, "notes": ["BoltzTraP2 interpolated the bands from 777 irreducible k-points. The sums over the Fermi surface are at 300 K, without spin–orbit coupling. The plasma frequency is Drude's, unscreened. All electrons are taken to have one mean free path λ, which isn't calculated. Correlations that make electrons heavier are left out."], "values": {"plasma_frequency_eV": 4.07, "rms_fermi_velocity_1e5_m_per_s": 5.87, "resistivity_times_mean_free_path_1e-16_ohm_m2": 18.1, "lowest_plasma_frequency_eV": 4.04, "highest_plasma_frequency_eV": 4.11, "resistivity_times_mean_free_path_along_best_axis_1e-16_ohm_m2": 17.3, "resistivity_times_mean_free_path_along_worst_axis_1e-16_ohm_m2": 18.6}, "structure": {"cell": {"a": 7.27, "c": 3.163}, "sites": [["Mg", "3f", 0.3878, 0, 0], ["Ru", "1a", 0, 0, 0], ["Pd", "2d", "1/3", "2/3", 0.5], ["Ga", "3g", 0.7251, 0, 0.5]], "relaxed_in": "r²SCAN", "starting_structure": "a calculated one from the Alexandria database"}, "ground_state": {"method": "r²SCAN", "program": "dft", "energy_above_hull_meV_per_atom": 60, "magnetic_order": "none"}, "notes_on_the_results": {"notes": ["The plasma frequency is 4.04 eV in the ab plane and 4.11 along c, with a root mean square of 4.07. On their own k-mesh, these sums have 0.30 states per eV and atom at the Fermi level.", "The resistivity times λ is 18.6 × 10⁻¹⁶ Ω m² in the ab plane and 17.3 along c, with a harmonic mean of 18.1."]}, "run_times": {"this_property": ["r²SCAN single point with band energies, 2 runs (9 atoms, 468 k-points): 22 s (bands at 64 k-points) and 30 s (bands at 132 k-points) on 4 vCPUs (AMD EPYC).", "r²SCAN single point with band energies, 5 runs (9 atoms, 468 k-points): from 13 s (bands at 315 k-points) to 29 s (bands at 777 k-points) on 16 vCPUs (AMD EPYC), summing to 1.7 min.", "BoltzTraP2, band interpolation and Boltzmann transport, 4 runs (9 atoms): from 4 s (5 bands, 64 irreducible k-points) to 9 s (6 bands, 777 irreducible k-points) on 4 vCPUs (Intel Xeon), summing to 23 s.", "Together these used 32 vCPU-minutes."]}}